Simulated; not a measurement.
{"material": "amorphous HfAl₂O₅", "defect": "interstitial O", "method": "These results are calculated by density functional theory, in the hybrid HSE06 unless a key names another functional. The film is modelled by 6 periodic cells, with no surface, which were chosen from 8 for a low energy and a wide gap. First the learned potential PET-MAD-S 1.6 quenched them from the melt at about 70 K/ps, with springs to keep hot anions from pairing. r²SCAN then aged each by keeping whichever of over 100 local disturbances lowered it, and r²SCAN+rVV10 relaxed it to zero stress. Plain r²SCAN then relaxed its atoms once more. Each site is a random hollow of a cell. The film only relaxes about the defect, and isn't melted or annealed with it. The search can move the defect by a bond or more, and to another place at each charge. Our plane-wave PAW DFT code relaxed each charge at fixed volume and spin, first in r²SCAN (500 eV) from distorted starts and from the neighbouring charges' structures, and then in HSE06 (450 eV) from the best of those, at the k-point (¼, ¼, ¼), with Γ too for the band edges. Spin–orbit coupling and zero-point motion are left out. Charged cells have Kumagai and Oba's correction, and vertical levels that of Gake et al., both in our own code, with the film's dielectric constants from perturbation theory in r²SCAN, at Γ in one to three of its cells.", "known_error": "In our tests, mostly on vacancies, H and main-group guests in oxides and nitrides, a site's thermodynamic level in HSE06 moved by 0.05 eV in VASP at the same structures (root mean square), by 0.2 in a cell four times as large, and by 0.2 with 60% more starts, which moved a mean of six sites by 0.1. Most hardly moved, and a few by 1 eV or more. Those starts moved HSE06's vertical levels by 0.4 eV, and formation energies in both HSE06 and r²SCAN by 0.2, apart from two sites in Si₃N₄. Where we compared them, HSE06's gaps of such cells lay from about 1.5 eV under measured ones (SiO₂ and AlN) to about 1 over (Nb₂O₅), so whether a level near an edge is in a real film's gap isn't settled.", "check_against_measurements": "In HSE06, eleven vertical levels in amorphous oxides were 0.9 eV from measured absorption, photoemission and detrapping energies (root mean square), which misses our bar of 0.6, though an absorption also has the attraction that these leave out. The error in a change was 1.2 eV, against 2.1 for predicting none. HSE06's thermodynamic levels in two silicate glasses failed against redox potentials in melts: under 80% of pairs were in order, and changes were worse than predicting none. A melt compensates each charge and these cells don't, and the errors follow the defect's charge, by about 1 eV for each unit.", "definitions": "A level is the Fermi level at which two relaxed charges are equal in energy, whatever barrier lies between them. A vertical level keeps the atoms of its first charge, and has no attraction between electron and hole. Each method's edges are its own highest filled and lowest empty levels of the same cell with nothing added. They can be tail states, and they and the film's own traps can lie on the miscoordinated atoms that a fast quench leaves. U is the level at which a charge gains an electron less that at which it loses one. It is given only at sites where every carrier is on or beside the defect, so its mean needn't be the difference of the mean levels. A carrier counts as spread if under about half of it lies in a sphere of 15 atoms' volume. So small a cell can't hold a shallow, hydrogen-like state. A state with no unpaired electron is spin-restricted. Each method has its own state of each charge, which is the lowest that it found, except that one with a spread carrier has to be 0.7 eV lower to count, and one with a carrier trapped elsewhere 0.5 eV. Charges that weren't tried can be lower, as the film itself can trap further carriers. A bond is any contact within 0.45 Å of the covalent radii's sum that no third atom bridges at over 80°. Formation energies have the Fermi level at the method's own valence edge, and exchange atoms with O₂ molecules. They leave out what the glass itself gained, where undoing the defect shows a gain. An atom's spin or share is that in its Voronoi cell.", "charges_tried": ["+1", "0", "−1", "−2"], "site": "3 of 6", "place_angstrom": [4.5, 8.42, 4.97], "the_host_cells_atoms_by_number_of_bonds_in_r2scan": {"Al": {"4": 9, "5": 15, "6": 4}, "Hf": {"6": 4, "7": 8, "8": 2}, "O": {"2": 1, "3": 47, "4": 22}}, "structure_before_relaxing_made_from_the_r2scan_host": {"lattice_angstrom": [[10.481, 0.263, -0.038], [0.264, 10.59, -0.136], [-0.039, -0.135, 10.837]], "positions_angstrom": {"Al1": [2.54, 3.18, 4.39], "Al2": [7.61, 3.88, 3.61], "Al3": [4.09, 4.8, 6.17], "Al4": [2.14, 8.14, 10.09], "Al5": [4.67, 5.15, 3.28], "Al6": [9.76, 1.92, 10.57], "Al7": [1.59, 0.49, 8.94], "Al8": [3.72, 10.26, 3.5], "Al9": [9.7, 6.68, 6.04], "Al10": [6.31, 9.16, 2.06], "Al11": [3.95, 3.42, 10.56], "Al12": [9.69, 4.06, 1.84], "Al13": [10.24, 7.91, 8.89], "Al14": [7.59, 6.3, 1.47], "Al15": [4.96, 1.39, 8.42], "Al16": [0.6, 8.87, 3.81], "Al17": [2.54, 2.82, 7.79], "Al18": [7.03, 5.8, 5.54], "Al19": [2.71, 5.88, 8.88], "Al20": [3.35, 7.82, 2.44], "Al21": [9.65, 8.5, 0.91], "Al22": [8.26, 8.24, 3.76], "Al23": [1.1, 8.61, 6.72], "Al24": [0.82, 0.79, 4.53], "Al25": [1.73, 5.48, 1.15], "Al26": [1.81, 6.0, 4.28], "Al27": [3.59, 10.35, 6.35], "Al28": [10.05, 3.88, 5.13], "Hf29": [7.59, 8.49, 7.12], "Hf30": [4.67, 6.72, 10.85], "Hf31": [1.92, 1.95, 1.38], "Hf32": [9.55, 1.03, 7.12], "Hf33": [7.17, 3.52, 10.49], "Hf34": [4.58, 7.74, 7.24], "Hf35": [7.5, 0.05, 9.79], "Hf36": [8.48, 0.85, 2.29], "Hf37": [7.74, 6.49, 9.3], "Hf38": [5.11, 1.92, 2.23], "Hf39": [4.42, 10.18, 0.06], "Hf40": [10.28, 4.29, 8.42], "Hf41": [7.05, 3.12, 7.06], "Hf42": [6.4, 0.3, 5.38], "O43": [5.92, 7.19, 5.9], "O44": [7.96, 4.56, 1.71], "O45": [9.86, 8.2, 7.03], "O46": [2.31, 8.97, 3.36], "O47": [3.54, 5.99, 7.27], "O48": [9.78, 6.16, 9.02], "O49": [5.51, 3.45, 0.78], "O50": [1.46, 7.47, 8.39], "O51": [1.8, 4.37, 8.51], "O52": [10.19, 2.38, 1.48], "O53": [0.83, 7.2, 5.14], "O54": [5.82, 8.59, 0.39], "O55": [3.98, 3.45, 3.28], "O56": [5.61, 10.54, 9.31], "O57": [8.08, 6.46, 7.06], "O58": [5.83, 0.27, 1.38], "O59": [9.23, 0.88, 9.25], "O60": [10.29, 5.06, 6.48], "O61": [0.83, 10.07, 7.77], "O62": [8.57, 6.69, 4.64], "O63": [2.51, 3.87, 0.84], "O64": [0.13, 5.12, 1.5], "O65": [9.0, 2.91, 7.6], "O66": [8.76, 10.03, 0.68], "O67": [7.3, 4.57, 8.74], "O68": [1.02, 1.2, 10.51], "O69": [7.99, 1.82, 0.42], "O70": [9.35, 3.62, 10.21], "O71": [10.23, 0.31, 3.19], "O72": [5.78, 4.56, 6.37], "O73": [2.15, 6.3, 10.61], "O74": [7.14, 7.6, 2.54], "O75": [0.38, 8.28, 10.57], "O76": [5.58, 1.7, 6.75], "O77": [7.02, 2.29, 3.01], "O78": [7.91, 10.47, 7.52], "O79": [7.94, 1.5, 5.73], "O80": [4.77, 8.89, 3.0], "O81": [2.9, 8.75, 6.54], "O82": [3.98, 2.82, 8.86], "O83": [4.47, 6.33, 1.99], "O84": [0.94, 2.09, 8.15], "O85": [2.09, 6.49, 2.61], "O86": [7.81, 9.14, 5.25], "O87": [3.59, 5.64, 4.64], "O88": [0.47, 9.8, 5.34], "O89": [3.74, 1.65, 11.16], "O90": [6.23, 7.64, 8.49], "O91": [0.09, 1.95, 5.62], "O92": [8.02, 4.15, 5.43], "O93": [2.73, 9.84, 9.73], "O94": [4.16, 5.06, 9.86], "O95": [9.83, 8.37, 2.75], "O96": [8.5, 8.55, 9.11], "O97": [3.12, 0.86, 7.83], "O98": [5.28, 9.72, 6.41], "O99": [4.96, 0.77, 4.01], "O100": [6.61, 2.11, 9.07], "O101": [3.21, 0.46, 2.07], "O102": [6.57, 5.88, 0.04], "O103": [3.09, 3.32, 6.12], "O104": [1.64, 2.03, 3.42], "O105": [3.3, 8.44, 0.77], "O106": [1.22, 4.37, 4.44], "O107": [2.6, 0.41, 5.05], "O108": [7.59, 10.04, 3.11], "O109": [8.67, 7.14, 0.4], "O110": [3.78, 7.56, 9.22], "O111": [6.33, 5.11, 3.8], "O112": [9.38, 3.67, 3.52], "O113": [4.5, 8.42, 4.97]}}, "gap_in_hse06_ev": 5.73, "gap_in_r2scan_ev": 4.53, "levels": [{"charges": "+1/0", "above_valence_edge_in_hse06_ev": 1.28, "below_conduction_edge_in_hse06_ev": 4.45, "above_valence_edge_in_r2scan_ev": 0.45}, {"charges": "0/−1", "above_valence_edge_in_hse06_ev": 2.24, "below_conduction_edge_in_hse06_ev": 3.49, "above_valence_edge_in_r2scan_ev": 1.23}, {"charges": "−1/−2", "above_valence_edge_in_hse06_ev": 0.85, "below_conduction_edge_in_hse06_ev": 4.88, "above_valence_edge_in_r2scan_ev": 0.11}, {"charges": "0/−2", "above_valence_edge_in_hse06_ev": 1.54, "below_conduction_edge_in_hse06_ev": 4.19, "above_valence_edge_in_r2scan_ev": 0.67}], "vertical_levels": [{"from_charge": "+1", "to_charge": "0", "above_valence_edge_in_hse06_ev": 3.39, "below_conduction_edge_in_hse06_ev": 2.34}, {"from_charge": "−1", "to_charge": "−2", "above_valence_edge_in_hse06_ev": 4.4, "below_conduction_edge_in_hse06_ev": 1.33}], "u_by_charge_in_hse06_ev": {"0": 0.96, "−1": -1.39}, "states_in_hse06": [{"charge": "+1", "unpaired_electrons": 1, "carriers": "on or beside the defect", "lowest_of_the_charges_tried_at_fermi_levels": "below 1.28 eV", "formation_energy_in_hse06_ev": -0.12, "formation_energy_in_r2scan_ev": 0.54, "correction_included_in_hse06_ev": 0.22, "bonds_of_the_added_O": "O at 1.31 Å", "new_bonds_between_anions": ["O43–O113 at 1.31 Å"], "atoms_with_most_spin": [{"atom": "O113", "spin": 0.64}, {"atom": "O43", "spin": 0.29, "from_the_added_atom_angstrom": 1.3, "bonds": "O at 1.31, Al at 1.94, Hf at 2.21, Hf at 2.77 Å"}], "unpaired_electrons_tried_in_either_method": [1, 3], "starts": {"HSE06": 1, "r²SCAN": 22}, "largest_force_ev_per_angstrom": 0.024, "relaxed_positions_of_atoms_that_moved_over_0.15_angstrom": {"Al16": [0.59, 9.01, 3.69], "Al18": [7.16, 5.69, 5.46], "Hf29": [7.72, 8.59, 7.2], "O43": [5.87, 7.1, 5.77], "O53": [0.86, 7.14, 5.28], "O87": [3.52, 5.43, 4.67], "O113": [4.85, 7.41, 5.0]}}, {"charge": "0", "unpaired_electrons": 0, "carriers": "on or beside the defect", "lowest_of_the_charges_tried_at_fermi_levels": "above 1.28 eV and below 1.54 eV", "formation_energy_in_hse06_ev": 1.15, "formation_energy_in_r2scan_ev": 1.0, "bonds_of_the_added_O": "O at 1.44, Al at 1.82, Hf at 2.13 Å", "O_atoms_that_moved_over_1.2_angstrom_and_may_have_moved_the_defect": 1, "new_bonds_between_anions": ["O98–O113 at 1.44 Å"], "other_minima": [{"uncorrected_energy_over_this_in_hse06_ev": 0.19, "unpaired_electrons": 0}, {"uncorrected_energy_over_this_in_hse06_ev": 0.44, "unpaired_electrons": 0}], "unpaired_electrons_tried_in_either_method": [0, 2], "starts": {"HSE06": 3, "r²SCAN": 29}, "largest_force_ev_per_angstrom": 0.037, "relaxed_positions_of_atoms_that_moved_over_0.15_angstrom": {"Al27": [3.4, 10.36, 6.29], "Hf34": [4.52, 7.61, 7.3], "Hf42": [6.49, 0.43, 5.14], "O98": [5.49, 9.54, 7.09], "O113": [5.09, 9.92, 5.76]}}, {"charge": "−1", "unpaired_electrons": 1, "carriers": "on or beside the defect", "formation_energy_in_hse06_ev": 3.4, "formation_energy_in_r2scan_ev": 2.23, "correction_included_in_hse06_ev": 0.06, "bonds_of_the_added_O": "Al at 1.88, Al at 1.95 Å", "O_atoms_that_moved_over_1.2_angstrom_and_may_have_moved_the_defect": 1, "atoms_with_most_spin": [{"atom": "O113", "spin": 0.82}], "other_minima": [{"uncorrected_energy_over_this_in_hse06_ev": -0.48, "unpaired_electrons": 1, "carriers": "some trapped elsewhere in the film"}], "unpaired_electrons_tried_in_either_method": [1], "starts": {"HSE06": 2, "r²SCAN": 30}, "largest_force_ev_per_angstrom": 0.038, "relaxed_positions_of_atoms_that_moved_over_0.15_angstrom": {"Al1": [2.6, 3.4, 4.35], "Al3": [4.12, 4.66, 6.24], "Al20": [3.38, 7.78, 2.61], "Al26": [1.94, 6.17, 4.34], "O46": [2.25, 9.08, 3.27], "O55": [4.0, 3.35, 3.1], "O81": [2.86, 8.83, 6.67], "O87": [3.61, 5.15, 4.6], "O106": [1.21, 4.52, 4.47], "O113": [3.37, 7.37, 4.51]}}, {"charge": "−2", "unpaired_electrons": 0, "lowest_of_the_charges_tried_at_fermi_levels": "above 1.54 eV", "formation_energy_in_hse06_ev": 4.24, "formation_energy_in_r2scan_ev": 2.34, "correction_included_in_hse06_ev": 0.35, "bonds_of_the_added_O": "Al at 1.75, Al at 1.82, Al at 1.91 Å", "O_atoms_that_moved_over_1.2_angstrom_and_may_have_moved_the_defect": 2, "other_minima": [{"uncorrected_energy_over_this_in_hse06_ev": 1.61, "unpaired_electrons": 0}], "unpaired_electrons_tried_in_either_method": [0], "starts": {"HSE06": 2, "r²SCAN": 16}, "largest_force_ev_per_angstrom": 0.034, "relaxed_positions_of_atoms_that_moved_over_0.15_angstrom": {"Al1": [2.86, 3.35, 4.3], "Al3": [4.19, 4.47, 6.33], "Al5": [4.92, 5.98, 3.8], "Al6": [9.91, 1.86, 10.63], "Al11": [4.15, 3.42, 10.41], "Al12": [9.77, 3.86, 1.97], "Al14": [7.42, 6.16, 1.7], "Al18": [7.26, 5.91, 5.51], "Al25": [1.91, 5.39, 1.08], "Al26": [1.84, 6.27, 4.14], "Al28": [10.57, 3.91, 5.02], "Hf29": [7.71, 8.61, 7.24], "Hf31": [2.06, 2.28, 1.49], "Hf33": [7.35, 3.53, 10.5], "Hf34": [4.54, 7.55, 7.06], "Hf37": [7.73, 6.57, 9.48], "Hf38": [5.16, 1.96, 2.09], "Hf40": [10.13, 4.32, 8.42], "Hf41": [7.0, 2.95, 7.01], "O43": [5.69, 6.67, 5.44], "O44": [8.2, 4.49, 1.56], "O46": [2.2, 9.12, 3.24], "O47": [3.42, 5.87, 7.07], "O49": [5.66, 3.45, 0.66], "O52": [10.08, 2.16, 1.6], "O55": [3.64, 3.04, 2.72], "O57": [8.11, 6.57, 6.93], "O63": [2.79, 3.96, 0.52], "O64": [0.8, 4.21, 1.67], "O67": [7.71, 4.68, 8.89], "O68": [1.18, 1.29, 10.61], "O70": [9.56, 3.54, 10.24], "O71": [10.15, 0.37, 3.39], "O72": [5.66, 4.33, 7.15], "O76": [5.53, 1.5, 6.74], "O85": [1.8, 6.57, 2.38], "O87": [4.29, 4.5, 4.58], "O88": [0.53, 9.87, 5.47], "O89": [3.9, 1.64, 11.09], "O90": [6.26, 7.59, 8.25], "O92": [7.44, 4.17, 5.34], "O94": [4.29, 5.08, 9.69], "O98": [5.31, 9.52, 6.28], "O103": [2.98, 3.14, 6.17], "O104": [1.56, 2.18, 3.59], "O106": [1.52, 4.59, 4.46], "O109": [8.69, 7.02, 0.59], "O110": [3.81, 7.47, 9.07], "O111": [6.57, 5.35, 3.21], "O112": [9.4, 3.89, 3.69], "O113": [3.44, 6.96, 4.23]}}]}